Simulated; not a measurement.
{"property": "migration barrier, by several methods", "host": "SiC", "host_structure": "4H", "defect": "interstitial Mo", "charge": 1, "unpaired_electrons": 1, "definition": "The highest point of the lowest path that was found on which the guest can travel without end in at least one direction, counted from the defect's lowest form (a form is a relaxed local minimum), at a fixed charge and spin. As for diffusion in equilibrium, the path needn't pass through that form, though a guest that starts there has to get out of it first. The guest may take a host atom's site while that atom stays beside it (within 3.3 Å for the lowest form, unless the path has a lower one, and about 4.7 Å on the way, or 0.3 Å more in the larger cell). It leaves out the energy to form the defect, and any trapping at others. That path is r²SCAN's, for travel within the (0 0 1) plane. A rough first look in r²SCAN tried the charges +4, +3, +2, +1 and 0. This one was taken as the lowest of those over part of the gap. It needn't be the stable one at a given Fermi level.", "in_every_method": "The structures are r²SCAN's, in fixed supercells on the host's r²SCAN lattice, and the other methods' values are at those. A method shares the doubts of those that it builds on. There is no zero-point, thermal or spin–orbit term, and the two functionals have no added dispersion term. The number of unpaired electrons is held. A charged cell has a uniform background, and no correction, which would nearly cancel in a barrier.", "check_against_measurements": "Only the two functionals were set against measurements of anything like this defect. The search can miss a lower form or path, which no later method would mend, and a measured barrier can include trapping or be along a harder direction.", "methods": [{"method": "r²SCAN", "program": "dft", "how": "Plane-wave PAW DFT, on the host's r²SCAN lattice, with the supercell fixed and all atoms free. Forms were relaxed from many starts and joined by climbing-image elastic bands, in r²SCAN at 420 eV, in 96 sites with one mean-value k-point. The search then went on from its low forms and hops in 400 sites with one mean-value k-point. In all it took 255 relaxations and 244 bands in r²SCAN. r²SCAN's barrier is from single points on the deciding structures, at 520 eV with 2×2×2 k-points. Those runs were made earlier, and aren't among the times below.", "known_error": "It missed 10 loosely measured barriers of interstitials, most in nitrides, by 0.43 eV on average (at worst 1.15 too low).", "barrier_eV": 3.32}, {"method": "HSE06", "program": "dft", "how": "r²SCAN's value, plus the change from r²SCAN to HSE06 in self-consistent single points, in 96 sites at 520 eV with one mean-value k-point.", "known_error": "With its own structures it did about as well as r²SCAN on those.", "doubts": ["Some of these results are doubtful; see the notes after them."], "barrier_eV": 3.68, "notes_on_the_results": {"doubts": ["In earlier runs, with structures that HSE06 relaxed itself, its barrier was 3.55 eV, so r²SCAN's may not suit this or the later methods."]}}, {"method": "RPA+ on r²SCAN's orbitals", "program": "dft", "how": "r²SCAN's value, plus the change from r²SCAN to exact exchange with random-phase correlation and a local short-range correction, evaluated once on r²SCAN's orbitals. That is for the whole cell of 96 sites at 500 eV, without the cores' correlation, at the one k-point (½, ½, 0).", "known_error": "It wasn't checked on this sort of defect, and was no nearer than r²SCAN to other guests' measured barriers. Another k-point moved its change by up to 0.24 eV in a test with a small gap, and by 0.03 or less in four others.", "barrier_eV": 3.81, "each_run_with_its_scf": ["15.8 minutes on 32 vCPUs, with 22 GiB", "16.4 minutes on 32 vCPUs, with 22 GiB"]}, {"method": "RPA+ on HSE06's orbitals", "program": "dft", "how": "HSE06's value, plus the change from HSE06 to exact exchange with random-phase correlation and a local short-range correction, evaluated once on HSE06's orbitals. That is for the whole cell of 96 sites at 500 eV, without the cores' correlation, at the one k-point (½, ½, 0).", "known_error": "It wasn't checked on this sort of defect, and was no nearer than r²SCAN to other guests' measured barriers. Other k-points moved its change by up to 0.05 eV in five hops in Si and Ge.", "barrier_eV": 3.85, "each_run_with_its_scf": ["20.3 minutes on 32 vCPUs, with 30 GiB", "21.1 minutes on 32 vCPUs, with 30 GiB"]}, {"method": "CCSD(T) embedded in RPA+", "program": "dft", "how": "The value in RPA+ on HSE06's orbitals, plus the change when coupled cluster with singles, doubles and perturbative triples replaces it for a region around the defect, in the same cell and at the same k-point. It keeps about 8 to 11 virtual natural orbitals for each occupied one, with an MP2 correction for more. The rest of the crystal stays in RPA+.", "known_error": "It wasn't checked on this sort of defect, and was no nearer than r²SCAN to other guests' measured barriers. A larger region or more virtual orbitals moved it by up to 0.03 eV in five simple closed-shell hops.", "why_null": "It wasn't run, since a region of whole shells, with all the nearest neighbours of the atoms that change, would have over about 33 occupied orbitals, the limit that was set for these machines' memory.", "barrier_eV": null}], "structures": {"about": "r²SCAN's places in the smaller cell, in Å, of the atoms near the change, at the minimum and then at the saddle, where like atoms are paired by nearness. The saddle needn't lie beside the minimum, so the arrows needn't show a single hop, and an atom's periodic image may be nearer to the guest than the place that is shown.", "unit_cell_ang": [[3.078, 0.0, 0.0], [-1.539, 2.665, 0.0], [0.0, 0.0, 10.077]], "supercell_ang": [[0.0, 0.0, 10.077], [0.0, 10.661, 0.0], [-9.233, -5.33, 0.0]], "atoms": ["Mo 0.00 0.00 0.00 → -0.81 -0.49 2.07", "Si -1.59 -0.92 1.77 → -2.74 -0.32 1.02", "C -3.09 -1.78 1.09 → -3.46 -1.95 0.94", "C -1.54 -0.89 3.63 → -1.52 -0.89 3.89", "C -1.61 0.93 1.16 → -1.55 1.21 0.99", "C 0.00 -1.86 1.16 → 0.19 -1.88 1.02", "C -4.63 0.90 1.09 → -4.49 0.79 1.08", "Si 0.00 -2.00 -0.90 → 0.02 -1.79 -0.83", "Si -1.73 1.00 -0.89 → -1.53 0.95 -0.88", "C 1.61 0.93 1.16 → 1.53 0.86 1.08", "Si 1.74 1.00 -0.89 → 1.55 0.89 -0.82", "C -1.56 -0.90 -1.44 → -1.54 -0.90 -1.41", "C 0.00 1.81 -1.44 → 0.03 1.81 -1.45", "C 1.57 -0.90 -1.44 → 1.56 -0.89 -1.43", "Si -4.62 -0.88 1.72 → -4.83 -1.03 1.77", "Si -3.11 1.80 1.74 → -3.06 1.96 1.78", "Si -3.09 -1.78 -0.79 → -3.16 -1.84 -0.90", "Si 0.01 0.00 4.24 → 0.06 0.03 4.37", "Si 0.00 1.84 1.77 → 0.04 1.89 1.73", "Si 1.60 -0.92 1.77 → 1.68 -0.94 1.71", "C 1.55 -0.89 3.63 → 1.57 -0.90 3.62", "C 0.00 1.78 3.63 → 0.00 1.80 3.63", "Si -4.65 0.89 -0.80 → -4.59 0.87 -0.85", "Si -3.07 -3.56 1.72 → -3.10 -3.57 1.72", "Si -1.53 -2.67 4.24 → -1.53 -2.69 4.28", "Si -3.08 0.01 4.24 → -3.09 0.00 4.25", "Si 0.00 -3.59 1.74 → 0.03 -3.57 1.72", "C -4.61 -0.87 -1.43 → -4.66 -0.89 -1.48", "C -4.61 -0.88 3.60 → -4.64 -0.91 3.62", "C -3.18 1.84 -1.48 → -3.08 1.81 -1.46"]}, "run_times": ["r²SCAN single point, in the DFT code, 2 runs (97 atoms): 12 to 13 s each on 16 vCPUs (Intel Xeon).", "HSE06 single point, in the DFT code, 2 runs (97 atoms): 70 to 75 s each on 16 vCPUs (Intel Xeon).", "RPA+ single point on r²SCAN's orbitals, in the DFT code, 2 runs (97 atoms): 950 to 985 s each on 32 vCPUs (AMD EPYC).", "RPA+ single point on HSE06's orbitals, in the DFT code, 2 runs (97 atoms): 1,219 to 1,267 s each on 32 vCPUs (AMD EPYC)."]}